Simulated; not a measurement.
{"formula": "FeAsO", "space_group": "P2_1/c", "property": "band gap", "method": {"name": "HSE06, without phonons or spin–orbit coupling", "program": "dft", "known_error": "In our tests HSE06 left no gap in two magnets that are measured to have one of about 1 eV or more."}, "notes": ["The calculation keeps the crystal's symmetry, so it could miss a gap that needs orbitals or charges to order, or atoms to pair.", "The remaining notes are on the crystal's structure and ground state.", "Without a U, r²SCAN can turn an insulating oxide or halide with moments into a metal.", "r²SCAN can give a metal moments that are too large, or that the real one lacks, and can choose the wrong order."], "values": {"band_gap_eV": 0.0}, "structure": {"cell": {"a": 5.509, "b": 5.331, "c": 5.503, "beta": 101.26}, "sites": [["Fe", "4e", 0.2069, 0.018, 0.2244], ["As", "4e", 0.342, 0.596, 0.1701], ["O", "4e", 0.1464, 0.1106, 0.8376]], "relaxed_in": "r²SCAN", "starting_structure": "a calculated one from the Alexandria database"}, "ground_state": {"method": "r²SCAN", "program": "dft", "energy_above_hull_meV_per_atom": 405, "band_gap_eV": 0.0, "magnetic_order": "antiferromagnetic"}, "notes_on_the_results": {"notes": ["The valence and conduction bands overlap, by at least 0.27 eV."]}, "run_times": {"this_property": ["HSE06 single point with band energies, 2 runs (24 atoms, 60 k-points, bands at 10 k-points, spin-polarised): 17 to 29 min each on 32 vCPUs (AMD EPYC).", "PBEsol+U single point, 2 runs (24 atoms, 12 k-points, spin-polarised): 13 to 15 s each on 4 vCPUs (AMD EPYC).", "PBEsol+U search for the lowest filling of the orbitals (24 atoms, 12 k-points, spin-polarised, light settings): 2.5 min on 4 vCPUs (AMD EPYC).", "Together these used 25 vCPU-hours."]}}